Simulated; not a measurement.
{"formula": "Sc2IrAl3", "space_group": "P6_3/mmc", "property": "phonon-limited electrical resistivity", "method": {"name": "An attempt at harmonic phonons and their coupling to each spin's electrons by linear response in PBEsol, without spin–orbit coupling", "program": "dft", "known_error": "It leaves out magnons and disorder of the spins, and in our tests it gave 0.24 to 0.79 times the measured resistivities of seven magnets that are ordered at 300 K, and Fe's current a polarisation of 21%, against 77% measured in a film (arXiv:2412.20531)."}, "notes": ["It's in PBEsol since we don't run r²SCAN's linear response on magnets."], "caution": "The crystal's structure or ground state is in some doubt; see the notes after the results.", "structure": {"cell": {"a": 5.286, "c": 8.45}, "sites": [["Sc", "4f", "1/3", "2/3", 0.0564], ["Ir", "2a", 0, 0, 0], ["Al", "6h", 0.8339, 0.6678, 0.25]], "relaxed_in": "r²SCAN", "starting_structure": "a calculated one from the Open Quantum Materials Database"}, "values": {"resistivity_300K_microohm_cm": null}, "ground_state": {"method": "r²SCAN", "program": "dft", "energy_above_hull_meV_per_atom": 0, "magnetic_order": "ferromagnetic", "kind_of_order_is_decided_in_this_method": false}, "notes_on_the_results": {"notes": ["No value is given. PBEsol loses its moments, so the response would be of another state than the ground state's. Either state may be the real one.", "The remaining notes are on the crystal's structure and ground state.", "The magnetic order is undecided, since the lowest states are too close to rank with confidence. DFT often gives a metal weak moments that the real one lacks, so this one's may not be real."]}, "run_times": {"this_property": ["PBEsol single point, 3 runs (12 atoms): from 7 s (75 k-points, spin-polarised) to 30 s (600 k-points, spin-polarised) on 4 vCPUs (Intel Xeon), summing to 52 s.", "PBEsol relaxation (12 atoms, 245 k-points, 7 steps): 13 s on 4 vCPUs (Intel Xeon).", "Together these used 4.3 vCPU-minutes."]}}